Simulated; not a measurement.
{"formula": "MnZrF6", "space_group": "R-3", "property": "electronic permittivity and Born charges", "method": {"name": "HSE06 perturbation theory, with the ions held, on the structure from r²SCAN+U (U = 1.7 eV on Mn), in its magnetic order", "program": "dft", "known_error": "In our tests of HSE06 on 15 magnetic insulators, beside four in which it gave no value or didn't finish, the electronic permittivity was typically 6% from the measured one, and no crystal's mean error was much over 10%, except in two compounds of Eu, whose values were 20 and 51% too high."}, "notes": ["The indices and the reflectance, at normal incidence, hold well below the gap and above the vibrations, and the polarisability is by Clausius and Mossotti's relation. A single permittivity is a mean over directions, and the single index and the reflectance follow from the mean electronic permittivity. The principal indices are listed lowest first, and the birefringence is their spread.", "Tensors have x along a and y in the plane of a and b, and a Born tensor is that of the atom at its site's listed position, with a row for each direction of the field.", "The structure's stability wasn't tested in HSE06.", "The remaining notes are on the crystal's structure and ground state.", "In our tests on five chlorides and bromides, the gap in r²SCAN with a U was up to 1.5 eV too narrow. We have tested no fluoride, whose gap may be several eV too narrow.", "r²SCAN+U can choose the wrong magnetic order, or give one to a crystal that really has none."], "structure": {"cell": {"a": 5.638, "c": 14.336}, "sites": [["Mn", "3a", 0, 0, 0], ["Zr", "3b", 0, 0, 0.5], ["F", "18f", 0.0079, 0.4287, 0.2479]], "relaxed_in": "r²SCAN+U (U = 1.7 eV on Mn)", "starting_structure": "a guess, made by putting other elements into another crystal's structure, and relaxing or resizing it with learned potentials"}, "values": {"electronic_permittivity": 2.06, "refractive_index": 1.44, "principal_refractive_indices": [1.435, 1.435, 1.44], "birefringence": 0.005, "reflectance_below_the_gap": 0.032, "electronic_polarisability_Å3_per_formula_unit": 8.22, "electronic_permittivity_tensor": [[2.06, 0, 0], [0, 2.06, 0], [0, 0, 2.07]], "born_charges_e": [{"site": "Mn", "mean": 2.56, "tensor": [[2.53, -0.2, 0], [0.2, 2.53, 0], [0, 0, 2.61]]}, {"site": "Zr", "mean": 4.67, "tensor": [[4.66, 0.22, 0], [-0.22, 4.66, 0], [0, 0, 4.7]]}, {"site": "F", "mean": -1.21, "tensor": [[-1.37, -0.5, 0.65], [-0.5, -1.03, 0.46], [0.64, 0.46, -1.22]]}]}, "ground_state": {"method": "r²SCAN+U", "program": "dft", "energy_above_hull_meV_per_atom": 16, "magnetic_order": "antiferromagnetic"}, "notes_on_the_results": {"notes": ["The remaining notes are on the crystal's structure and ground state.", "The crystal lies 16 meV per atom above another structure of this formula, one from our own calculations in space group C2/m."]}, "run_times": {"this_property": ["HSE06 single point (16 atoms, 16 k-points, spin-polarised): 16 s on 16 vCPUs (AMD EPYC).", "HSE06 DFPT permittivity and Born charges with their ground state (16 atoms, 16 k-points, further k-points of its own for the field's response, spin-polarised): 1.9 min on 32 vCPUs (AMD EPYC).", "Together these used 67 vCPU-minutes."]}}